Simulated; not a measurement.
{"formula": "LaCr2B6", "space_group": "Immm", "property": "relaxed structure and formation energy", "method": {"name": "r²SCAN", "program": "dft", "known_error": "On magnetic metals in our tests, it missed measured formation enthalpies by 0.08 eV per atom and volumes by 2% on average. Its competing phases and elements may have used any of our builds. Put on one zero, their energies agreed within 0.13 meV per atom in nine of ten, but about one magnetic run in fifty ended in another state."}, "notes": ["A learned potential took the relaxation's first steps, and DFT finished it. No distortion of lower symmetry was looked for, except any that an order of spins or orbitals brings, so the crystal may be unstable against one.", "The hull is built from a list of measured and predicted phases of these elements, in the same method. Most of those were relaxed by a learned potential and then loosely by DFT, which in a few left the potential's cell as it was.", "In our tests the cohesive energies of 22 transition metals missed by 0.4 eV per atom on average, and a compound carries its elements' errors in proportion.", "The states at the Fermi level are averaged over about 0.1 eV.", "A label such as B1 counts that element's sites, in the structure's order.", "Our list of phases has no other structure of this formula, so none was compared.", "r²SCAN puts the magnetic metals Cr, Fe and Co too low in energy beside many of their compounds, so one that has been made can seem unstable, most of all where that element is among its competing phases. In our tests, the formation energies of CoSb, Co₂P, Zr₂Co, HfCo₂, FeGe, FeSi and Cr₃Si lay about 0.1 to 0.2 eV per atom above measured ones, but those of Pt's alloys with Cr or Fe (CrPt₃, FePt, FePt₃ and Fe₃Pt) lay about as far below.", "r²SCAN can give a metal moments that are too large, or that the real one lacks, and can choose the wrong order."], "values": {"formation_energy_eV_per_atom": -0.506, "energy_above_hull_meV_per_atom": 28, "cohesive_energy_eV_per_atom": 5.85, "band_gap_eV": 0.0, "states_at_fermi_level_per_eV_per_atom": 0.32, "unenhanced_sommerfeld_coefficient_mJ_per_K2_per_mol_of_atoms": 0.76, "density_g_per_cm3": 5.85, "volume_Å3_per_atom": 9.7, "magnetic_order": "antiferromagnetic", "kind_of_order_is_decided_in_this_method": true, "net_moment_μB_per_formula_unit": 0.0, "dimensions_of_bonding": 3, "is_polar": false, "nearest_neighbours_Å": {"B–B": 1.78, "Cr–B": 2.17, "La–B": 2.89}, "neighbours": {"La": "16 B (12 at 2.89 and 4 at 2.97 Å), 2 La at 3.12 Å and 4 Cr at 3.28 Å", "Cr": "10 B (2 at 2.17 and 8 at 2.23 Å), 1 Cr at 2.59 Å and 2 La at 3.28 Å [2 more Cr at 3.12 Å]", "B1": "3 B (2 at 1.78 and 1 at 1.83 Å), 4 Cr at 2.23 Å and 2 La at 2.89 Å", "B2": "3 B (1 at 1.78 and 2 at 1.80 Å), 3 Cr (1 at 2.17 and 2 at 2.23 Å) and 3 La (2 at 2.89 and 1 at 2.97 Å)"}, "lowest_mixture_of_other_formulas": [{"formula": "LaB4", "space_group": "P4/mbm", "share_of_atoms": 0.556, "formation_energy_eV_per_atom": -0.623, "structure_is_from": "the Materials Project"}, {"formula": "CrB", "space_group": "I4_1/amd", "share_of_atoms": 0.444, "formation_energy_eV_per_atom": -0.424, "structure_is_from": "the Materials Project"}], "energy_above_that_mixture_meV_per_atom": 28}, "structure": {"cell": {"a": 3.12, "b": 6.688, "c": 8.368}, "sites": [["La", "2a", 0, 0, 0], ["Cr", "4j", 0.5, 0, 0.3451], ["B", "4h", 0, 0.1371, 0.5], ["B", "8l", 0, 0.2329, 0.3022]], "relaxed_in": "r²SCAN", "before_relaxation": {"source": "a calculated one, made by putting other elements into a structure from the Materials Project or the Crystallography Open Database and relaxing it with the learned potential PET-OMat", "space_group": "Immm", "cell": {"a": 3.091, "b": 6.654, "c": 8.376}, "sites": [["La", "2a", 0, 0, 0], ["Cr", "4j", 0.5, 0, 0.345], ["B", "4h", 0, 0.1378, 0.5], ["B", "8l", 0, 0.2345, 0.3027]]}}, "notes_on_the_results": {"notes": ["The formation energy is relative to double hcp La, antiferromagnetic bcc Cr and α-rhombohedral B.", "The relaxed crystal is itself among the listed phases, one built by analogy."]}, "run_times": {"relaxation_and_ground_state": ["r²SCAN single point, 22 runs: from 5 s (9 atoms, 432 k-points, light settings) to 57 s (18 atoms, 288 k-points, spin-polarised, light settings) on 4 vCPUs, summing to 8.1 min.", "r²SCAN single point (18 atoms, 504 k-points, spin-polarised): 22 s on 16 vCPUs (AMD EPYC).", "r²SCAN relaxation, 3 runs: from 15 s (9 atoms, 432 k-points, 6 steps) to 95 s (18 atoms, 192 k-points, spin-polarised, 8 steps) on 4 vCPUs, summing to 2.2 min.", "r²SCAN relaxation, 2 runs (spin-polarised, 7 steps): 6 s (9 atoms, 432 k-points) and 13 s (18 atoms, 245 k-points) on 16 vCPUs (AMD EPYC).", "r²SCAN single point with band energies (18 atoms, 504 k-points, bands at 349 k-points, spin-polarised): 33 s on 16 vCPUs (AMD EPYC).", "Together these used 61 vCPU-minutes."]}}